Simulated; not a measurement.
{"formula": "YHfGa3", "space_group": "Cmcm", "property": "plasma frequency and Fermi velocity", "method": {"name": "r²SCAN", "program": "The DFT code and BoltzTraP2 26.3.1", "known_error": "In our tests on 28 metals, its plasma frequencies missed the measured ones by 13% in the median and were mostly too high, most of all in the magnets Fe and FeSn, at 1.7 and 2.6 times the measured."}, "notes": ["BoltzTraP2 interpolated the bands from 495 irreducible k-points. The sums over the Fermi surface are at 300 K, without spin–orbit coupling. The plasma frequency is Drude's, unscreened. All electrons are taken to have one mean free path λ, which isn't calculated. Correlations that make electrons heavier are left out."], "structure": {"cell": {"a": 3.992, "b": 24.753, "c": 3.999}, "sites": [["Y", "4c", 0, 0.0761, 0.25], ["Hf", "4c", 0, 0.7929, 0.25], ["Ga", "4c", 0, 0.3763, 0.25], ["Ga", "4c", 0, 0.4745, 0.25], ["Ga", "4c", 0, 0.6825, 0.25]], "relaxed_in": "r²SCAN", "starting_structure": "a calculated one from the Alexandria database"}, "values": {"plasma_frequency_eV": 3.44, "rms_fermi_velocity_1e5_m_per_s": 4.95, "resistivity_times_mean_free_path_1e-16_ohm_m2": 21.3, "lowest_plasma_frequency_eV": 2.05, "highest_plasma_frequency_eV": 4.42, "resistivity_times_mean_free_path_along_best_axis_1e-16_ohm_m2": 12.8, "resistivity_times_mean_free_path_along_worst_axis_1e-16_ohm_m2": 55.9}, "ground_state": {"method": "r²SCAN", "program": "dft", "energy_above_hull_meV_per_atom": 47, "magnetic_order": "none"}, "notes_on_the_results": {"notes": ["The plasma frequency is 4.42 eV along c, 3.42 along a and 2.05 along b, with a root mean square of 3.44. On their own k-mesh, these sums have 0.36 states per eV and atom at the Fermi level.", "The resistivity times λ is 12.8 × 10⁻¹⁶ Ω m² along c, 22.6 along a and 55.9 along b, with a harmonic mean of 21.3."]}, "run_times": {"this_property": ["r²SCAN single point with band energies, 5 runs (10 atoms, 240 k-points): from 9 s (bands at 96 k-points) to 23 s (bands at 495 k-points) on 16 vCPUs (AMD EPYC), summing to 74 s.", "BoltzTraP2, band interpolation and Boltzmann transport, 3 runs (10 atoms, 6 bands): from 3 s (96 irreducible k-points) to 4 s (495 irreducible k-points) on 4 vCPUs (AMD EPYC), summing to 11 s.", "Together these used 20 vCPU-minutes."]}}